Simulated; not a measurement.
{"title": "GeCl₂(g) + H* → GeHCl₂*, at a surface Si atom on H-covered Si(110)", "sort": "insertion in a surface bond", "process": "epitaxy on Si from the vapour, or its doping, pretreatment or contamination", "equation": "GeCl₂(g) + H* → GeHCl₂*", "surface": "H-covered Si(110): unreconstructed. Each dangling bond bears H. The site is a surface Si atom. In the equation, * marks a group on the surface.", "molecules": ["dichlorogermylene"], "series": [{"series": "insertion in a surface bond, as the reaction changes (crystal: Si; face: (110); cover of the other sites: H; at a surface Si atom)", "what_changes": "the reaction", "here": "GeCl₂(g) + H* → GeHCl₂*"}, {"series": "insertion in a surface bond, as the face changes (reaction: GeCl₂(g) + H* → GeHCl₂*; crystal: Si; cover of the other sites: H; at a surface Si atom)", "what_changes": "the face", "here": "(110)"}, {"series": "insertion in a surface bond, as the crystal changes (reaction: GeCl₂(g) + H* → GeHCl₂*; face: (110); cover of the other sites: H)", "what_changes": "the crystal", "here": "Si, at a surface Si atom"}], "method": {"slab": "The slab has 5 atomic layers, and was built at the bulk's r²SCAN+rVV10 lattice constants. Its lowest layer is held, as is the underside's ending of H. The top's reconstruction and cover were chosen, and weren't tested against others. For this record DFT relaxed all but the 24 held atoms of the slab's 84 (Si₆₀H₂₄), in a periodic cell of 11.53 by 10.87 Å at 90° (1.25 nm²) that is 25 Å high.", "dft": "Plane-wave PAW DFT in our DFT code, with a cutoff of 510 eV (around which the plane waves fade out), a 2×2 mesh of k-points shifted from Γ by 0.5 and 0.5 of a step, Gaussian smearing of 0.02 eV and a dipole correction. Each gas is one molecule in a box, at the same cutoff. Structures were converged on r²SCAN+rVV10's own forces, to 0.03 eV/Å unless a doubt says otherwise, by our optimiser, in which a learned potential only chooses the next point. Each energy is then a single point with a search for lower electronic states, magnetic ones included. The values in HSE06-D3(BJ), rev-vdW-DF2, RPBE and ωB97M-V are such single points on r²SCAN+rVV10's structures, and not those methods' own minima or saddles. RPBE has no dispersion term, so can put a state that dispersion binds, as it does a large adsorbed molecule, far too high.", "search": "Paths were searched with the potential PET-MAD (PET-MAD-S 1.6, learned from r²SCAN without spin), with D3(BJ) added. From 1 choice of reacting atoms it relaxed 106 poses with the bonds half made, tried to climb from 13 of them to saddles, and drove the bonds from 10 other starts, and found 16 paths, repeats included. 3 of the lowest paths were then tried in DFT. The record gives one that runs downhill from the gas if there is one, and otherwise the lowest, preferring those without side reactions. Each saddle has a negative curvature in DFT, and was followed down on both sides. A lower path, or another reaction altogether, may exist. Any barrier between the gas and the path's start wasn't searched for in DFT.", "clusters": "A value “on a cluster” is the slab's in ωB97M-V, plus the named method's less ωB97M-V's on H10Cl2GeSi4, which is cut from each structure around the reacting atoms, with H on its 7 cut bonds. A gas is its own cluster. Those runs are our DFT code's, all-electron and scalar-relativistic, with the functionals in x2c-TZVPPall with added diffuse functions, and with no counterpoise correction. CCSD(T) is on restricted Hartree–Fock orbitals, with a frozen core and frozen natural orbitals, in x2c-TZVPPall, and MP2 adds the step to x2c-QZVPPall with diffuse functions, without extrapolating. Whatever the cluster leaves out, such as most of a molecule's binding by dispersion, stays the hybrid's. As a test of the cut, the change from r²SCAN+rVV10 to ωB97M-V in the barrier differs by 0.02 eV between cluster and slab, or 2% of that value.", "zero_point_terms": "They are harmonic, from the vibrations of 10 atoms at and around the reacting bonds, with all the others held. Each is for r²SCAN+rVV10's own states, and needn't suit a method whose value is between others.", "warnings": "The optimiser's points go through the program's interface for dynamics, which can warn of a trajectory's energy whenever the search jumps to an unrelated structure. A real change of electronic state at a given structure shows against its single point, and is then listed as a doubt."}, "known_errors": ["This sort of step hasn't been checked against measurements. Where 17 of our saddles' energies from the gas were set against experiments, mostly for small molecules on silicon and metals, r²SCAN+rVV10 was off by 0.38 eV on average (70% of their mean size), and too low in 16. On the same structures the error was 0.30 eV (55%) in rev-vdW-DF2, 0.28 eV (51%) in RPBE.", "In 94 random steps of this kind, a second search with two to four times the tries found a path more than 0.1 eV lower, or one with no barrier, in 6, where barriers averaged 1.0 eV. Six slower ones hadn't ended, and neither search can find a mechanism that wasn't among its routes.", "On our structures, mostly of non-metals, VASP's single points repeated 133 of r²SCAN+rVV10's barriers to 0.008 eV on average (1% of their mean size), and 159 reaction energies to 0.012 eV (1%). A finer k-mesh moved such values by under 0.01 eV on average (under 1%), and by 0.17 eV at most.", "Energies are electronic ones, extrapolated to no smearing, with no zero-point, thermal or entropy terms and no spin–orbit coupling. They hold for this slab and coverage, and the slab's size wasn't varied for this case."], "reacting_bonds": {"site_and_mechanism": "the Ge atom enters the Si–H bond", "bonds_to_form": ["Ge85–Si5", "Ge85–H83"], "bonds_to_break": ["Si5–H83"]}, "outcome": "One saddle was found on the path.", "values": [{"quantity": "barrier", "definition": "The energy of the saddle less that of the adsorbed complex. The path itself starts 0.10 eV above the latter, and no barrier between those two was calculated.", "eV": {"r²SCAN+rVV10": 1.25, "CCSD(T) on a cluster": 1.37, "HSE06-D3(BJ)": 1.29, "rev-vdW-DF2": 1.36, "RPBE": 1.45, "ωB97M-V": 1.45}, "agreement": "The slab's 4 methods with dispersion span 0.20 eV, or 16% of r²SCAN+rVV10's value.", "zero_point_term_to_add_eV": {"r²SCAN+rVV10": -0.04}}, {"quantity": "saddle's energy from the gas", "definition": "The energy of the saddle less that of the reactants apart. It's negative where the saddle lies below the gas's level.", "eV": {"r²SCAN+rVV10": 0.73, "CCSD(T) on a cluster": 0.92, "HSE06-D3(BJ)": 0.62, "rev-vdW-DF2": 0.87, "RPBE": 1.54, "ωB97M-V": 0.99}, "agreement": "The slab's 4 methods with dispersion agree on the sign, and span 0.37 eV, or 51% of r²SCAN+rVV10's value. RPBE, without dispersion, has the same sign as r²SCAN+rVV10.", "zero_point_term_to_add_eV": {"r²SCAN+rVV10": -0.03}}, {"quantity": "reverse barrier", "definition": "The energy of the saddle less that of the path's end.", "eV": {"r²SCAN+rVV10": 1.67, "CCSD(T) on a cluster": 1.82, "HSE06-D3(BJ)": 1.71, "rev-vdW-DF2": 1.49, "RPBE": 1.52, "ωB97M-V": 1.82}, "agreement": "The slab's 4 methods with dispersion span 0.33 eV, or 20% of r²SCAN+rVV10's value.", "zero_point_term_to_add_eV": {"r²SCAN+rVV10": -0.08}}, {"quantity": "largest rise", "definition": "Each method's own largest rise from one state to a later one, between the reactants and the products, among the states that it calculated. In r²SCAN+rVV10 it's from the adsorbed complex to the saddle.", "eV": {"r²SCAN+rVV10": 1.25, "CCSD(T) on a cluster": 1.37, "HSE06-D3(BJ)": 1.29, "rev-vdW-DF2": 1.36, "RPBE": 1.54, "ωB97M-V": 1.45}, "agreement": "The slab's 4 methods with dispersion span 0.20 eV, or 16% of r²SCAN+rVV10's value.", "zero_point_term_to_add_eV": {"r²SCAN+rVV10": -0.04}}, {"quantity": "adsorption energy", "definition": "The energy of the adsorbed complex less that of the reactants apart. It's negative where the gas binds, before it reacts. Only places near the reacting sites were searched.", "eV": {"r²SCAN+rVV10": -0.52, "CCSD(T) on a cluster": -0.45, "HSE06-D3(BJ)": -0.66, "rev-vdW-DF2": -0.49, "RPBE": 0.09, "ωB97M-V": -0.46}, "agreement": "The slab's 4 methods with dispersion agree on the sign, and span 0.20 eV, or 38% of r²SCAN+rVV10's value. RPBE, without dispersion, has the opposite sign to r²SCAN+rVV10.", "zero_point_term_to_add_eV": {"r²SCAN+rVV10": 0.01}}, {"quantity": "reaction energy", "definition": "The energy of the path's end less that of the reactants apart. It's negative where the step releases energy. The product is the minimum in which this path ends, and may not be the lowest.", "eV": {"r²SCAN+rVV10": -0.94, "CCSD(T) on a cluster": -0.91, "HSE06-D3(BJ)": -1.09, "rev-vdW-DF2": -0.62, "RPBE": 0.02, "ωB97M-V": -0.82}, "agreement": "The slab's 4 methods with dispersion agree on the sign, and span 0.47 eV, or 50% of r²SCAN+rVV10's value.", "zero_point_term_to_add_eV": {"r²SCAN+rVV10": 0.05}}], "rate_constants": {"about": "log₁₀ of rates in s⁻¹ over one saddle at one site, by harmonic transition-state theory. Each takes its method's energies, and r²SCAN+rVV10's quantum vibrations of the atoms that the zero-point terms cover, with those under 50 cm⁻¹ raised to that. The spread is that of the methods with dispersion. It isn't the whole error, since tunnelling, other paths, anharmonic motion and the other atoms' entropy are left out. None is given where a barrier is too low for the theory, or from a molecule that the method binds by under 3kT. They haven't been checked against measurements, and aren't rates of growth or etching.", "tables": [{"of": "From the gas over the saddle. It's for a free site and an ideal gas at 1 Torr, and holds while adsorbed molecules mostly desorb again. None is given where they would mostly fill the site.", "rates": [{"celsius": 400, "log10_per_second": {"r²SCAN+rVV10": -4.5, "CCSD(T) on a cluster": -5.9, "HSE06-D3(BJ)": -3.7, "rev-vdW-DF2": -5.6, "RPBE": -10.5, "ωB97M-V": -6.4}, "spread_in_decades": 2.7}, {"celsius": 600, "log10_per_second": {"r²SCAN+rVV10": -3.1, "CCSD(T) on a cluster": -4.1, "HSE06-D3(BJ)": -2.4, "rev-vdW-DF2": -3.9, "RPBE": -7.7, "ωB97M-V": -4.6}, "spread_in_decades": 2.2}, {"celsius": 800, "log10_per_second": {"r²SCAN+rVV10": -2.1, "CCSD(T) on a cluster": -3.0, "HSE06-D3(BJ)": -1.6, "rev-vdW-DF2": -2.8, "RPBE": -5.9, "ωB97M-V": -3.4}, "spread_in_decades": 1.8}, {"celsius": 1000, "log10_per_second": {"r²SCAN+rVV10": -1.5, "CCSD(T) on a cluster": -2.2, "HSE06-D3(BJ)": -1.0, "rev-vdW-DF2": -2.0, "RPBE": -4.7, "ωB97M-V": -2.5}, "spread_in_decades": 1.5}]}, {"of": "From the adsorbed complex over the saddle. The molecule can desorb instead, so this doesn't rank gases by how readily they react.", "rates": [{"celsius": 400, "log10_per_second": {"r²SCAN+rVV10": 3.2, "CCSD(T) on a cluster": 2.3, "HSE06-D3(BJ)": 2.9, "rev-vdW-DF2": 2.4, "RPBE": null, "ωB97M-V": 1.7}, "spread_in_decades": 1.5}, {"celsius": 600, "log10_per_second": {"r²SCAN+rVV10": 5.3, "CCSD(T) on a cluster": 4.6, "HSE06-D3(BJ)": 5.1, "rev-vdW-DF2": 4.7, "RPBE": null, "ωB97M-V": 4.2}, "spread_in_decades": 1.1}, {"celsius": 800, "log10_per_second": {"r²SCAN+rVV10": 6.6, "CCSD(T) on a cluster": 6.1, "HSE06-D3(BJ)": 6.5, "rev-vdW-DF2": 6.1, "RPBE": null, "ωB97M-V": 5.7}, "spread_in_decades": 0.9}, {"celsius": 1000, "log10_per_second": {"r²SCAN+rVV10": 7.5, "CCSD(T) on a cluster": 7.1, "HSE06-D3(BJ)": 7.4, "rev-vdW-DF2": 7.1, "RPBE": null, "ωB97M-V": 6.8}, "spread_in_decades": 0.7}]}, {"of": "Backwards from the path's end over the saddle.", "rates": [{"celsius": 400, "log10_per_second": {"r²SCAN+rVV10": 1.0, "CCSD(T) on a cluster": -0.1, "HSE06-D3(BJ)": 0.7, "rev-vdW-DF2": 2.3, "RPBE": 2.2, "ωB97M-V": -0.1}, "spread_in_decades": 2.4}, {"celsius": 600, "log10_per_second": {"r²SCAN+rVV10": 3.8, "CCSD(T) on a cluster": 2.9, "HSE06-D3(BJ)": 3.6, "rev-vdW-DF2": 4.8, "RPBE": 4.7, "ωB97M-V": 3.0}, "spread_in_decades": 1.9}, {"celsius": 800, "log10_per_second": {"r²SCAN+rVV10": 5.6, "CCSD(T) on a cluster": 4.8, "HSE06-D3(BJ)": 5.4, "rev-vdW-DF2": 6.4, "RPBE": 6.3, "ωB97M-V": 4.9}, "spread_in_decades": 1.6}, {"celsius": 1000, "log10_per_second": {"r²SCAN+rVV10": 6.8, "CCSD(T) on a cluster": 6.2, "HSE06-D3(BJ)": 6.6, "rev-vdW-DF2": 7.5, "RPBE": 7.4, "ωB97M-V": 6.2}, "spread_in_decades": 1.3}]}]}, "states": {"about": "All of these are r²SCAN+rVV10's, unless a key names another method. An atom's number is its place in the cell, and a bonded neighbour is any atom within about 1.3 times the sum of the covalent radii, which at a saddle can be a mere contact. Energies count from the surface before the step, with any arriving gas far away. An imaginary wavenumber is from DFT's curvature along a direction that the optimiser's model gave, so its size is a lower limit. Stiff vibrations are the harmonic ones above 1300 cm⁻¹, of the atoms around the reacting bonds alone. Bader's charges are left out where their basins were doubtful, and on a slab with covalent bonds between like atoms, where their signs can mislead. Löwdin's are on another scale, and are too positive by the electrons that their orbitals miss, as their mean shows. A slab's gap and edges are those of the whole thin slab at its k-points, surface states and underside included, so they aren't the material's own. Those points omit Γ, so they can overstate even the slab's gap, and serve only to compare states. Where a molecule has no bound empty level, its LUMO is a state of its box. The dipole is the whole cell's, and is positive where its positive end is on top.", "in_order": [{"state": "the surface before the step", "is": "a minimum", "lengths_Å": {"Si5–H83": 1.5}, "stiff_vibrations_per_cm": [2146, 2147, 2152], "bonded_neighbours_Å": {"Si5": "H83 1.50, Si2 2.34, Si3 2.34, Si17 2.35", "H83": "Si5 1.50"}, "loewdin_charges_e": {"Si5": 0.14, "H83": -0.05, "mean of all atoms": 0.04}, "gap_eV": {"r²SCAN+rVV10": 2.07, "HSE06-D3(BJ)": 2.5}, "band_edges_from_the_vacuum_eV": {"r²SCAN+rVV10": {"highest_filled": -5.29, "lowest_empty": -3.23}, "HSE06-D3(BJ)": {"highest_filled": -5.52, "lowest_empty": -3.02}}, "dipole_e_Å": 0.0}, {"state": "the arriving gas", "is": "a molecule of GeCl₂", "bonded_neighbours_Å": {"Ge85": "Cl86 2.18, Cl87 2.18"}, "loewdin_charges_e": {"Ge85": 0.61, "mean of all atoms": 0.05}, "homo_lumo_gap_eV": {"r²SCAN+rVV10": 3.62, "HSE06-D3(BJ)": 4.37}}, {"state": "the adsorbed complex", "is": "a minimum off the path, the lowest that was found with the gas whole, which may lie at another site", "energy_eV": -0.52, "lengths_Å": {"Ge85–H83": 1.98, "Ge85–Si5": 3.44}, "stiff_vibrations_per_cm": [1807, 2176, 2177], "bonded_neighbours_Å": {"Si5": "H83 1.55, Si3 2.34, Si2 2.34, Si17 2.34", "H83": "Si5 1.55", "Ge85": "Cl87 2.22, Cl86 2.22"}, "loewdin_charges_e": {"Si5": 0.21, "H83": -0.09, "Ge85": 0.54, "mean of all atoms": 0.04}, "gap_eV": {"r²SCAN+rVV10": 2.03, "HSE06-D3(BJ)": 2.47}, "dipole_e_Å": -0.38}, {"state": "the path's start", "is": "a minimum", "energy_eV": -0.42, "lengths_Å": {"Ge85–Si5": 3.17, "Ge85–H83": 2.17, "Si5–H83": 1.52}}, {"state": "the saddle", "is": "a saddle", "energy_eV": 0.73, "lengths_Å": {"Ge85–Si5": 2.43, "Ge85–H83": 1.69, "Si5–H83": 2.12}, "angles_deg": {"H83–Si5–Ge85": 43, "Si5–H83–Ge85": 78}, "imaginary_wavenumber_per_cm": 421, "stiff_vibrations_per_cm": [1503, 2163, 2165], "bonded_neighbours_Å": {"Si5": "Si3 2.34, Si2 2.34, Si17 2.37, Ge85 2.43", "H83": "Ge85 1.69", "Ge85": "H83 1.69, Cl86 2.18, Cl87 2.18, Si5 2.43"}, "loewdin_charges_e": {"Si5": 0.21, "H83": -0.08, "Ge85": 0.44, "mean of all atoms": 0.04}, "gap_eV": {"r²SCAN+rVV10": 1.68, "HSE06-D3(BJ)": 2.15}, "dipole_e_Å": -0.46}, {"state": "the path's end", "is": "a minimum", "energy_eV": -0.94, "lengths_Å": {"Ge85–Si5": 2.41, "Ge85–H83": 1.52, "Si5–H83": 3.51}, "stiff_vibrations_per_cm": [2130, 2168, 2169], "bonded_neighbours_Å": {"Si5": "Si3 2.35, Si2 2.35, Si17 2.36, Ge85 2.41", "H83": "Ge85 1.52", "Ge85": "H83 1.52, Cl86 2.17, Cl87 2.17, Si5 2.41"}, "loewdin_charges_e": {"Si5": 0.01, "H83": -0.03, "Ge85": 0.65, "mean of all atoms": 0.04}, "gap_eV": {"r²SCAN+rVV10": 2.05, "HSE06-D3(BJ)": 2.49}, "dipole_e_Å": -0.39}]}, "structures": {"about": "Positions in Å of the reacting groups and the atoms that hold them, with the vacuum along +z. The slab is periodic in its plane, so two bonded atoms may be printed a cell apart. The minima and saddles are r²SCAN+rVV10's.", "the path's start": "Si2 3.82 1.36 14.88; Si3 7.71 1.36 14.88; Si5 5.77 2.68 14.82; Si17 5.77 4.10 12.94; H83 5.76 3.61 16.02; Ge85 5.76 2.68 17.99; Cl86 7.47 4.01 18.44; Cl87 4.08 4.03 18.45", "the saddle": "Si2 3.80 1.34 14.88; Si3 7.73 1.34 14.88; Si5 5.77 2.61 14.84; Si17 5.76 4.08 12.99; H83 5.76 4.45 15.90; Ge85 5.76 3.32 17.17; Cl86 7.50 4.15 18.19; Cl87 4.02 4.13 18.19", "the path's end": "Si2 3.83 1.36 14.89; Si3 7.71 1.36 14.89; Si5 5.77 2.68 14.89; Si17 5.77 4.09 12.99; H83 5.76 5.29 17.23; Ge85 5.77 3.78 17.04; Cl86 7.48 3.08 18.16; Cl87 4.05 3.08 18.16"}, "run_times": ["relaxations with the learned potential PET-MAD and D3(BJ) (84 atoms): 15 s on 8 vCPUs (Intel Xeon).", "search for the step's paths with the learned potential PET-MAD and D3(BJ) (87 atoms): 981 s on 16 vCPUs (AMD EPYC).", "r²SCAN+rVV10 relaxation in our DFT code, with the learned potential PET-MAD choosing the steps, 3 runs (84 to 87 atoms): 29 to 57 s each on 16 vCPUs (AMD EPYC, Intel Xeon 6975P-C).", "r²SCAN+rVV10 single point in our DFT code, with a search for lower electronic states, 6 runs (84 to 87 atoms): 43 to 131 s each on 16 vCPUs (AMD EPYC, AMD EPYC 9755, Intel Xeon).", "r²SCAN+rVV10 relaxation of a molecule in our DFT code, with the learned potential PET-MAD choosing the steps (3 atoms): 22 s on 8 vCPUs (Intel Xeon).", "r²SCAN+rVV10 single point of a molecule in our DFT code, with a search for lower electronic states (3 atoms): 21 s on 8 vCPUs (AMD EPYC).", "r²SCAN+rVV10 search for saddles and their ends in our DFT code, with the learned potential PET-MAD choosing the steps (87 atoms): 674 s on 16 vCPUs (AMD EPYC 9755).", "rev-vdW-DF2 single point of a molecule in our DFT code, with a search for lower electronic states (3 atoms): 19 s on 8 vCPUs (AMD EPYC).", "RPBE single point of a molecule in our DFT code, with a search for lower electronic states (3 atoms): 12 s on 8 vCPUs (AMD EPYC).", "HSE06-D3(BJ) single point of a molecule in our DFT code, with a search for lower electronic states (3 atoms): 21 s on 8 vCPUs (AMD EPYC).", "ωB97M-V single point of a molecule in our DFT code, with a search for lower electronic states (3 atoms): 47 s on 8 vCPUs (AMD EPYC).", "rev-vdW-DF2 single point in our DFT code, with a search for lower electronic states (84 atoms): 37 s on 16 vCPUs (AMD EPYC).", "RPBE single point in our DFT code, with a search for lower electronic states (84 atoms): 26 s on 16 vCPUs (AMD EPYC).", "HSE06-D3(BJ) single point in our DFT code, with a search for lower electronic states (84 atoms): 14 s on one H200.", "ωB97M-V single point in our DFT code, with a search for lower electronic states (84 atoms): 33 s on one H200.", "rev-vdW-DF2 single points on 3 structures in our DFT code, with a search for lower electronic states (87 atoms): 134 s on 16 vCPUs (AMD EPYC).", "RPBE single points on 3 structures in our DFT code, with a search for lower electronic states (87 atoms): 148 s on 16 vCPUs (Intel Xeon).", "HSE06-D3(BJ) single points on 3 structures in our DFT code, with a search for lower electronic states (87 atoms): 761 s on 16 vCPUs (AMD EPYC).", "ωB97M-V single points on 3 structures in our DFT code, with a search for lower electronic states (87 atoms): 10,648 s on 16 vCPUs (Intel Xeon Platinum 8259CL).", "r²SCAN+rVV10 force constants by finite differences in our DFT code, 4 runs (84 to 87 atoms): 274 to 1,143 s each on 16 vCPUs (AMD EPYC, AMD EPYC 9755).", "r²SCAN+rVV10 force constants by finite differences in our DFT code (3 atoms): 50 s on 8 vCPUs (AMD EPYC).", "single points of a molecule or a capped cluster in HSE06-D3(BJ), ωB97M-V, r²SCAN+rVV10, in a triple-zeta basis, in our DFT code, 5 runs (3 to 17 atoms): 7 to 28 s each on 8 vCPUs (AMD EPYC, Intel Xeon).", "CCSD(T) of a molecule or a capped cluster in a triple-zeta basis, with MP2 in a quadruple-zeta one, in our DFT code, 2 runs (3 to 14 atoms): 14 to 60 s each on 8 vCPUs (AMD EPYC, AMD EPYC 9755).", "CCSD(T) of a molecule or a capped cluster in a triple-zeta basis, with MP2 in a quadruple-zeta one, in our DFT code, 3 runs (17 atoms): 71 to 199 s each on 16 vCPUs (Intel Xeon)."]}